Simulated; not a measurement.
{"formula": "Mo4GaSnC2", "space_group": "P-6m2", "property": "plasma frequency and Fermi velocity", "method": {"name": "r²SCAN", "program": "The DFT code and BoltzTraP2 26.3.1", "known_error": "In our tests on 28 metals, its plasma frequencies missed the measured ones by 13% in the median and were mostly too high, most of all in the magnets Fe and FeSn, at 1.7 and 2.6 times the measured."}, "notes": ["BoltzTraP2 interpolated the bands from 340 irreducible k-points. The sums over the Fermi surface are at 300 K, without spin–orbit coupling. The plasma frequency is Drude's, unscreened. All electrons are taken to have one mean free path λ, which isn't calculated. Correlations that make electrons heavier are left out.", "The remaining notes are on the crystal's structure and ground state.", "r²SCAN puts grey tin, the reference for Sn, about 0.1 eV per atom too far below white tin, the metal (against the real difference in Mehl et al., arXiv:2010.07168). So a metal's formation energy can be about 0.1 eV too high for each Sn atom, as our fit to measured intermetallics also finds, with a wide scatter. That changes its energy above the hull only where elemental Sn is a competing phase."], "values": {"plasma_frequency_eV": 4.79, "rms_fermi_velocity_1e5_m_per_s": 4.64, "resistivity_times_mean_free_path_1e-16_ohm_m2": 10.2, "lowest_plasma_frequency_eV": 3.43, "highest_plasma_frequency_eV": 5.35, "resistivity_times_mean_free_path_along_best_axis_1e-16_ohm_m2": 8.2, "resistivity_times_mean_free_path_along_worst_axis_1e-16_ohm_m2": 20.3}, "structure": {"cell": {"a": 3.141, "c": 13.111}, "sites": [["Mo", "2g", 0, 0, 0.3243], ["Mo", "2h", "1/3", "2/3", 0.1552], ["Ga", "1a", 0, 0, 0], ["Sn", "1d", "1/3", "2/3", 0.5], ["C", "2i", "2/3", "1/3", 0.2414]], "relaxed_in": "r²SCAN", "starting_structure": "a calculated one from the Open Quantum Materials Database"}, "ground_state": {"method": "r²SCAN", "program": "dft", "energy_above_hull_meV_per_atom": 110, "magnetic_order": "none"}, "notes_on_the_results": {"notes": ["The plasma frequency is 5.35 eV in the ab plane and 3.43 along c, with a root mean square of 4.79. On their own k-mesh, these sums have 0.57 states per eV and atom at the Fermi level.", "The resistivity times λ is 8.20 × 10⁻¹⁶ Ω m² in the ab plane and 20.3 along c, with a harmonic mean of 10.2."]}, "run_times": {"this_property": ["r²SCAN single point with band energies, 2 runs (8 atoms, 441 k-points): 19 s (bands at 81 k-points) and 47 s (bands at 144 k-points) on 4 vCPUs (Intel Xeon).", "r²SCAN single point with band energies, 3 runs (8 atoms, 441 k-points): from 12 s (bands at 340 k-points) to 29 s (bands at 320 k-points) on 16 vCPUs (Intel Xeon), summing to 61 s.", "BoltzTraP2, band interpolation and Boltzmann transport, 3 runs (8 atoms, 6 bands): from 5 s (144 irreducible k-points) to 6 s (340 irreducible k-points) on 4 vCPUs (AMD EPYC), summing to 17 s.", "Together these used 22 vCPU-minutes."]}}